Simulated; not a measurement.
{"material": "amorphous SiO₂/largely crystalline HfO₂ with an oxide layer of 75% Pr and 25% P", "family": "dipole layers between amorphous silica and largely crystalline hafnia", "design": {"dopant": "Pr", "codopant": "P", "share": 25}, "added_cations_1e14_per_cm2": {"P": 1.81, "Pr": 5.44}, "method": "Learned potentials made this structure. NEP89 quenched the two films, and PET-MAD relaxed them, and then, with every mass set to 25 u, melted the middle of the stack at 5000 K, held it at 3200 K for 4.5 ps, cooled it to 1400 K in 9 ps and then to 100 K, and relaxed it. r²SCAN in our DFT code at 500 eV (PAW, Γ point, dipole correction) then relaxed it for up to 12 steps, towards 0.12 eV/Å. Atoms tagged 0 stayed where the potentials put them, and those tagged 2 moved as one body. The undoped stacks' and crystalline oxides' values were calculated beforehand in our DFT code, with the same PAW files. A threshold shift is the vacuum step of a blank, which is the same stack with a layer of HfO₂, less this stack's. The learned potential is poor for open 4f shells, so it melted La in place of Pr, and only the DFT relaxation tells the two apart. There Pr is trivalent, with its 4f electrons held in the core, so their levels are left out of the gap. In trials with P alone, no chain of bonds joined the silica to the hafnia in 3 of 16 cells. The shift of such a cell is that of two separate faces with the oxide between them, and not of a bonded gate stack.", "check_against_measurements": "This method missed its check: for six elements, differences between mean shifts were 0.32 V off, where 0.25 was allowed and predicting no change gives 0.44. That supports a large change's direction, and not its size. The other quantities are unchecked. No measured shift was compared for P. No measured shift was compared for Pr.", "limits": "There is no silicon channel, gate metal or fixed charge, and the layer was put at the interface by hand. The potentials have no explicit long-range electrostatics. PET-MAD's energies favour large dipoles more than r²SCAN's do, so it probably exaggerates differences between layers. The slab's free faces can set its gap. The melt's height is fixed by an assumed volume for each oxide, which the added thickness mostly repeats.", "note": "This is one small glass. Its step scatters from glass to glass by 0.6 to 1.2 V, depending on the layer, so only the mean of many is a prediction. A state's shares are as our DFT code divides it among the atoms, and another division would give other shares.", "caution": "Some of these results are doubtful; see the notes after them.", "zero_of_the_shifts": "The blank only adds HfO₂ to HfO₂, which should shift nothing, yet its vacuum step lies 0.26 ± 0.05 V from that of the stack with no layer, for an unknown cause. So the zero of these shifts is unsure by about that much, and those from the blank were mostly more negative than the measured ones.", "threshold_shift_of_all_cells_V": {"mean": -0.484, "standard_error": 0.085, "cells": 127, "mean_from_the_stack_with_no_layer": -0.223}, "r2SCAN": {"vacuum_step_hafnia_less_silica_eV": -2.315, "slab_gap_eV": 3.506, "highest_filled_state_shares": {"O": 0.93, "Si": 0.02, "Hf": 0.0, "P": 0.0, "Pr": 0.04}, "lowest_empty_state_shares": {"O": 0.4, "Si": 0.0, "Hf": 0.6, "P": 0.0, "Pr": 0.0}, "threshold_shift_V": 0.919, "largest_force_left_eV_per_angstrom": 1.203, "dopants": {"P": {"effective_coordination_number": 3.95, "oxygen_bond_angstrom": 1.54, "share_of_its_oxygens_on_Si": 0.12, "share_of_its_oxygens_on_Hf": 0.38}, "Pr": {"effective_coordination_number": 5.31, "oxygen_bond_angstrom": 2.397, "share_of_its_oxygens_on_Si": 0.46, "share_of_its_oxygens_on_Hf": 0.5}}, "Si_O_Si_bridges": 43, "oxygens_on_one_Si": 11, "O_O_bonds": 0}, "structure_from_the_learned_potentials": {"cell_angstrom": [10.5, 10.5, 30.0], "elements": "O O Si O Si O O O O O Si Si O O O O O O O Si O O Si O O O O O Si O O O O Si O Si O Si O O Si O O O Si O O O Si O Si Si Si Si Si O O O O O O O O O Si Si Si Si O Si O Si O O O Hf O O O O O O O Hf Hf O O O O O Hf Hf O O O O O O Hf Hf O O Hf O Hf O O Hf Hf O Hf Hf O O Hf O Hf O O Hf O O O O O O Hf O Hf O O Hf O O O Hf O Hf Hf O O Hf Hf O P Pr O Pr O Pr Pr O O O P O O Pr O O Pr O O O O O", "tags": "1110110010000111110001001100101010111010100110110100000000110000011111112122121211122221112122111121111112211221122212222121222211221112112221121111111111111111111111", "positions_angstrom": [[2.177, 3.9, 12.318], [10.09, 4.268, 9.34], [2.003, 0.633, 9.688], [2.556, 7.418, 8.886], [10.292, 2.111, 11.582], [0.734, 2.549, 15.464], [2.048, 0.667, 8.058], [3.734, 3.728, 6.125], [1.562, 9.61, 9.989], [0.396, 8.59, 7.841], [4.088, 7.032, 8.535], [5.14, 9.681, 7.006], [4.251, 5.845, 7.448], [4.254, 3.348, 10.717], [3.98, 5.659, 11.846], [0.16, 1.9, 13.124], [0.319, 7.454, 10.32], [7.888, 6.213, 14.48], [7.866, 5.01, 7.736], [4.957, 4.532, 6.809], [5.914, 10.472, 8.208], [8.227, 0.029, 9.339], [1.022, 4.642, 8.699], [4.654, 8.32, 7.745], [0.086, 6.648, 12.985], [6.592, 8.998, 10.514], [7.579, 8.41, 8.037], [7.849, 2.363, 8.475], [0.615, 1.06, 14.692], [9.134, 9.117, 5.964], [4.654, 1.322, 12.482], [1.551, 3.405, 7.787], [7.523, 4.142, 10.138], [1.189, 8.236, 9.189], [8.774, 8.3, 12.008], [9.889, 7.135, 11.623], [6.247, 6.981, 12.006], [7.139, 3.821, 8.555], [3.973, 8.348, 11.975], [9.204, 5.132, 5.593], [3.122, 4.424, 11.143], [6.347, 9.361, 5.931], [3.873, 10.435, 6.333], [2.177, 4.885, 9.847], [7.114, 8.438, 11.972], [7.524, 7.031, 5.85], [8.87, 6.024, 11.04], [0.927, 1.63, 10.486], [2.306, 0.413, 6.475], [3.521, 0.929, 10.158], [7.704, 5.474, 6.187], [7.001, 9.549, 9.031], [0.225, 5.644, 5.98], [2.143, 3.384, 6.245], [7.676, 8.526, 6.411], [5.615, 3.677, 8.026], [6.231, 4.824, 5.781], [2.024, 1.841, 5.742], [4.954, 6.781, 9.826], [8.819, 1.688, 11.056], [0.423, 7.21, 5.524], [0.58, 5.734, 7.574], [1.295, 9.807, 5.809], [1.266, 4.502, 5.416], [0.193, 8.676, 6.249], [4.689, 7.072, 11.398], [9.059, 4.539, 10.547], [7.751, 1.481, 9.855], [9.894, 3.762, 11.747], [8.227, 0.852, 15.711], [6.214, 1.579, 10.388], [4.679, 1.777, 10.964], [9.181, 6.83, 22.749], [0.158, 3.189, 19.981], [7.432, 9.583, 24.523], [5.684, 8.294, 24.143], [3.947, 0.1, 20.727], [2.186, 4.31, 22.56], [5.487, 7.974, 18.794], [3.935, 1.9, 24.582], [9.179, 5.846, 18.894], [7.398, 9.985, 16.09], [5.482, 2.343, 19.729], [9.188, 3.052, 24.148], [0.433, 0.466, 23.049], [5.689, 4.302, 22.563], [0.437, 1.9, 24.576], [9.124, 0.497, 19.05], [0.505, 0.178, 21.01], [2.547, 2.822, 19.002], [9.182, 8.295, 24.142], [9.193, 9.698, 20.501], [3.929, 9.584, 24.517], [7.433, 7.143, 24.57], [3.94, 5.102, 20.77], [2.316, 8.049, 18.878], [0.305, 7.816, 17.183], [6.055, 10.382, 18.589], [7.433, 5.711, 23.043], [7.355, 1.506, 18.817], [7.314, 0.289, 20.906], [3.708, 6.614, 17.141], [5.641, 9.364, 20.43], [2.062, 5.536, 18.954], [2.163, 9.471, 20.421], [3.93, 7.145, 24.569], [3.933, 4.34, 24.515], [1.974, 4.111, 20.353], [1.91, 9.135, 17.037], [0.429, 9.586, 24.514], [3.932, 5.714, 23.043], [7.298, 6.762, 18.927], [7.404, 5.507, 20.921], [7.437, 1.898, 24.584], [3.934, 0.466, 23.055], [0.435, 4.341, 24.511], [3.883, 6.641, 19.234], [5.687, 9.553, 22.565], [2.184, 6.833, 22.745], [5.688, 3.049, 24.15], [2.186, 1.581, 22.761], [7.811, 3.241, 19.742], [5.683, 6.827, 22.753], [7.624, 8.301, 20.176], [2.181, 9.556, 22.559], [9.186, 4.306, 22.56], [2.186, 3.052, 24.145], [5.686, 1.577, 22.768], [5.871, 8.94, 16.985], [1.829, 0.233, 13.992], [9.184, 1.581, 22.764], [7.435, 0.464, 23.056], [0.449, 5.578, 20.93], [2.548, 8.02, 15.372], [7.135, 1.792, 14.898], [2.182, 8.297, 24.139], [0.16, 8.307, 20.199], [5.846, 4.116, 20.418], [0.432, 5.716, 23.038], [7.438, 4.339, 24.518], [9.177, 9.556, 22.563], [9.231, 4.48, 20.467], [0.508, 6.87, 18.898], [0.434, 7.145, 24.565], [3.648, 6.976, 15.659], [0.407, 1.808, 17.966], [0.942, 0.186, 16.301], [3.944, 10.057, 13.632], [5.481, 3.606, 15.139], [5.89, 5.533, 13.993], [0.76, 4.384, 13.809], [3.974, 8.028, 20.746], [4.731, 1.201, 15.531], [6.123, 2.314, 17.193], [5.83, 2.242, 15.66], [3.495, 5.767, 14.762], [6.824, 9.124, 13.376], [4.01, 1.292, 18.2], [7.395, 7.526, 17.118], [3.945, 9.594, 17.008], [8.751, 8.108, 14.793], [5.053, 7.661, 15.344], [8.607, 1.707, 17.032], [9.491, 0.418, 14.798], [1.938, 0.03, 18.691], [5.706, 5.446, 18.91]]}, "structure_after_r2SCAN": {"cell_angstrom": [10.5, 10.5, 30.0], "elements": "O O Si O Si O O O O O Si Si O O O O O O O Si O O Si O O O O O Si O O O O Si O Si O Si O O Si O O O Si O O O Si O Si Si Si Si Si O O O O O O O O O Si Si Si Si O Si O Si O O O Hf O O O O O O O Hf Hf O O O O O Hf Hf O O O O O O Hf Hf O O Hf O Hf O O Hf Hf O Hf Hf O O Hf O Hf O O Hf O O O O O O Hf O Hf O O Hf O O O Hf O Hf Hf O O Hf Hf O P Pr O Pr O Pr Pr O O O P O O Pr O O Pr O O O O O", "tags": "1110110010000111110001001100101010111010100110110100000000110000011111112122121211122221112122111121111112211221122212222121222211221112112221121111111111111111111111", "positions_angstrom": [[2.073, 3.802, 12.131], [10.117, 4.272, 9.399], [2.042, 0.608, 9.657], [2.556, 7.418, 8.886], [10.371, 2.064, 11.502], [0.61, 2.133, 15.429], [2.048, 0.667, 8.058], [3.734, 3.728, 6.125], [1.563, 9.602, 10.004], [0.396, 8.59, 7.841], [4.088, 7.032, 8.535], [5.14, 9.681, 7.006], [4.251, 5.845, 7.448], [4.271, 3.283, 10.675], [4.009, 5.564, 11.807], [0.44, 1.644, 12.953], [0.244, 7.479, 10.286], [8.39, 5.904, 14.321], [7.866, 5.01, 7.736], [4.957, 4.532, 6.809], [5.914, 10.472, 8.208], [8.24, 0.018, 9.313], [1.022, 4.642, 8.699], [4.654, 8.32, 7.745], [0.123, 6.788, 12.984], [6.559, 9.032, 10.506], [7.579, 8.41, 8.037], [7.849, 2.363, 8.475], [0.335, 0.79, 14.517], [9.134, 9.117, 5.964], [4.555, 1.242, 12.442], [1.551, 3.405, 7.787], [7.542, 4.137, 10.147], [1.189, 8.236, 9.189], [8.679, 8.296, 12.037], [9.863, 7.17, 11.622], [6.252, 6.963, 11.924], [7.139, 3.821, 8.555], [3.905, 8.268, 11.854], [9.204, 5.132, 5.593], [3.128, 4.358, 11.083], [6.347, 9.361, 5.931], [3.873, 10.435, 6.333], [2.229, 4.903, 9.783], [7.015, 8.464, 11.965], [7.524, 7.031, 5.85], [8.876, 5.974, 11.14], [0.972, 1.66, 10.36], [2.306, 0.413, 6.475], [3.575, 0.86, 10.074], [7.704, 5.474, 6.187], [7.001, 9.549, 9.031], [0.225, 5.644, 5.98], [2.143, 3.384, 6.245], [7.676, 8.526, 6.411], [5.615, 3.677, 8.026], [6.231, 4.824, 5.781], [2.024, 1.841, 5.742], [4.968, 6.743, 9.8], [8.882, 1.648, 11.017], [0.423, 7.21, 5.524], [0.58, 5.734, 7.574], [1.295, 9.807, 5.809], [1.266, 4.502, 5.416], [0.193, 8.676, 6.249], [4.664, 6.987, 11.364], [9.076, 4.503, 10.598], [7.771, 1.465, 9.846], [9.875, 3.676, 11.806], [7.956, 0.832, 15.276], [6.255, 1.555, 10.43], [4.686, 1.71, 10.936], [8.903, 6.586, 22.106], [-0.126, 2.974, 19.474], [7.153, 9.339, 23.88], [5.406, 8.05, 23.5], [3.665, -0.112, 20.174], [1.908, 4.066, 21.916], [5.218, 7.764, 18.139], [3.657, 1.656, 23.938], [8.912, 5.628, 18.234], [7.165, 10.015, 15.821], [5.167, 2.131, 19.17], [8.91, 2.807, 23.504], [0.155, 0.222, 22.406], [5.411, 4.058, 21.919], [0.159, 1.656, 23.933], [8.754, 0.188, 18.429], [0.256, -0.061, 20.304], [2.259, 2.566, 18.482], [8.904, 8.051, 23.498], [8.906, 9.414, 19.866], [3.651, 9.34, 23.874], [7.155, 6.898, 23.926], [3.67, 4.914, 20.161], [2.056, 7.861, 18.098], [0.158, 7.418, 16.363], [5.68, 10.189, 18.004], [7.155, 5.467, 22.4], [7.059, 1.301, 18.263], [7.019, 0.053, 20.288], [3.494, 6.3, 16.585], [5.356, 9.157, 19.795], [1.8, 5.302, 18.333], [1.96, 9.256, 19.718], [3.652, 6.9, 23.926], [3.655, 4.096, 23.872], [1.704, 3.897, 19.75], [1.687, 8.976, 16.225], [0.151, 9.342, 23.87], [3.654, 5.469, 22.4], [7.027, 6.539, 18.308], [7.137, 5.323, 20.283], [7.159, 1.654, 23.941], [3.656, 0.222, 22.412], [0.157, 4.097, 23.867], [3.614, 6.41, 18.582], [5.409, 9.309, 21.921], [1.906, 6.589, 22.102], [5.41, 2.804, 23.506], [1.908, 1.336, 22.118], [7.517, 3.004, 19.226], [5.405, 6.583, 22.11], [7.318, 8.068, 19.559], [1.903, 9.312, 21.916], [8.908, 4.061, 21.916], [1.908, 2.808, 23.502], [5.408, 1.333, 22.125], [5.679, 8.752, 16.377], [1.643, -0.306, 14.346], [8.906, 1.337, 22.12], [7.157, 0.219, 22.413], [0.168, 5.39, 20.297], [2.383, 7.659, 14.764], [6.826, 1.73, 14.459], [1.904, 8.052, 23.495], [-0.144, 8.077, 19.418], [5.576, 3.894, 19.8], [0.154, 5.471, 22.394], [7.16, 4.095, 23.874], [8.899, 9.312, 21.92], [8.954, 4.293, 19.824], [0.265, 6.632, 18.162], [0.156, 6.901, 23.922], [3.367, 6.54, 15.087], [0.126, 1.433, 17.662], [-0.008, -0.379, 16.067], [3.873, 9.888, 13.529], [5.359, 3.718, 14.754], [6.371, 5.505, 13.773], [0.817, 4.37, 13.785], [3.636, 7.846, 20.065], [4.306, 1.421, 15.123], [5.908, 2.275, 16.746], [5.564, 2.297, 15.216], [2.886, 5.274, 14.401], [6.546, 9.072, 13.358], [3.784, 1.188, 17.506], [7.226, 7.373, 16.522], [3.831, 9.452, 16.015], [9.047, 7.992, 14.713], [4.816, 7.09, 14.726], [8.387, 1.714, 16.57], [9.143, 0.468, 14.242], [1.931, -0.199, 17.948], [5.445, 5.226, 18.284]]}, "notes_on_the_results": {"known_limit": "Where our DFT code holds a lanthanide's 4f shell in the core, it uses pslibrary's PAW files with an added f projector. That projector was set by agreement with VASP, so a repeat in VASP isn't wholly independent. "}, "run_times": ["melt and quench of 2 cells with the learned potential PET-MAD, 64 runs (166 atoms): 2,110 to 5,185 s each on 4 vCPUs (AMD EPYC, Intel Xeon).", "r²SCAN relaxation in our DFT code, 127 runs (166 atoms): 153 to 1,042 s each on 16 vCPUs (AMD EPYC, Intel Xeon).", "HSE06 single point in our DFT code, 4 runs (166 atoms): 473 to 722 s each on 16 vCPUs (AMD EPYC)."]}